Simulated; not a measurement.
{"formula": "Bi2Ga4O9", "space_group": "Pbam", "property": "core-level shift in X-ray photoemission", "of": {"line": "Ga 2p", "reference": "gallium, in space group 64"}, "method": {"name": "r²SCAN without spin–orbit coupling, with a core electron taken out of one atom in a supercell of 60 atoms, and the valence electrons relaxed (ΔSCF). Our own script subtracts the reference crystal's result", "program": "VASP 6.6.1, with our DFT code and pydefect 0.10.1 for a charged supercell's images", "known_error": "In our tests on 16 lines of oxides with a gap, 11 shifts were 0.4 to 1.5 eV above the measured ones, by 1.1 on average, and the others, which were Ti's and those of the narrow-gap Bi₂O₂Se, were up to 0.8 below them."}, "notes": ["The hole leaves the supercell charged. The screening part includes a correction of +0.52 eV for its periodic images, with the electrons' permittivity of 4.2 to 4.4 that our DFT code gives in r²SCAN.", "Counted from the valence band's top, as the known error's measurements of such crystals are too, a shift tells as much of that top as of the atom's charge. Counted from the Fermi level, as most spectra are, the line would lie higher by up to that top's real distance from the conduction band. The top is r²SCAN's, whose error differs between kinds of state, so a small shift between two crystals with unlike tops may be the functional's.", "The sites of Ga are numbered as the structure lists them, and a value without a site is the mean over its atoms.", "A positive shift is a higher binding energy than the reference's. The initial-state part is from the level's depth in the ground state, and the screening part is positive where the hole is screened less well than in the reference. Satellites, vibrations and surfaces are left out.", "The level's depth is from the crystal's own cell, and the screening part from two runs of the supercell with the same settings, with the hole and without. There the hole's atom is a species of its own, and the others may have softer PAW files.", "The reference was calculated at its measured structure.", "The remaining notes are on the crystal's structure and ground state.", "With spin–orbit coupling a gap in r²SCAN is usually too narrow, so it needn't be nearer the real one than the gap without."], "caution": "The crystal's structure or ground state is in some doubt; see the notes after the results.", "values": {"binding_energy_from_the_valence_band_top_eV": 1115.08, "binding_energy_shift_eV": -1.32, "initial_state_part_eV": -3.41, "screening_part_eV": 2.09, "binding_energy_from_the_valence_band_top_by_site_eV": {"Ga1": 1115.08, "Ga2": 1115.1}, "binding_energy_shift_by_site_eV": {"Ga1": -1.33, "Ga2": -1.31}, "initial_state_part_by_site_eV": {"Ga1": -3.43, "Ga2": -3.39}, "screening_part_by_site_eV": {"Ga1": 2.1, "Ga2": 2.09}, "counted_from": "the valence band's top", "reference_counted_from": "the Fermi level"}, "structure": {"cell": {"a": 7.965, "b": 8.309, "c": 5.906}, "sites": [["Bi", "4g", 0.1748, 0.3297, 0], ["Ga", "4e", 0, 0, 0.2582], ["Ga", "4h", 0.1493, 0.6632, 0.5], ["O", "2d", 0, 0.5, 0.5], ["O", "4g", 0.1473, 0.0685, 0], ["O", "4h", 0.1321, 0.0927, 0.5], ["O", "8i", 0.1301, 0.7929, 0.2433]], "relaxed_in": "r²SCAN", "starting_structure": "a measured one from the Crystallography Open Database"}, "ground_state": {"method": "r²SCAN", "program": "our DFT code", "energy_above_hull_meV_per_atom": 0, "magnetic_order": "none"}, "notes_on_the_results": {"notes": ["The remaining notes are on the crystal's structure and ground state.", "The ground state's band edges weren't searched for again with spin–orbit coupling, so its gap with that may be too wide.", "Without spin–orbit coupling, a wide gap in r²SCAN of an oxide of Bi is typically within about 10% of the measured edge of absorption."]}, "run_times": {"this_property": ["Our DFT code, r²SCAN DFPT permittivity and Born charges with their ground state (30 atoms, 24 k-points, 96-point k-mesh for the field's response in a reduced basis): 3.2 min on 16 vCPUs (AMD EPYC).", "pydefect, image-charge correction: 2 s on 4 vCPUs (Intel Xeon).", "Its runs, timed or not, include those on its reference."]}}